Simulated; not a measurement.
{"formula": "AsPO4", "space_group": "P2_1/m", "property": "point defect", "of": {"defect": "As vacancy"}, "method": {"name": "r²SCAN+rVV10 supercell at one k-point, searched from several starting structures in PBEsol, corrected for its size, and set against HSE06's band edges", "program": "VASP 6.6.1, with our DFT code for the band edges and the permittivity, and pydefect 0.10.1 for the correction"}, "notes": ["Only the nearest neighbours are listed, so longer bonds may be left out.", "The remaining notes are on the crystal's structure and ground state.", "The gap in r²SCAN+rVV10 is typically 20 to 30% too narrow, by our tests."], "caution": "Some of these results are doubtful; see the notes after them.", "structure": {"cell": {"a": 4.553, "b": 6.55, "c": 5.065, "beta": 92.39}, "sites": [["As", "2e", 0.2092, 0.25, 0.2105], ["P", "2e", 0.717, 0.25, 0.6139], ["O", "2e", 0.3774, 0.25, 0.5465], ["O", "2e", 0.8421, 0.25, 0.3291], ["O", "4f", 0.1958, 0.5627, 0.2279]], "relaxed_in": "r²SCAN+rVV10", "starting_structure": "a calculated one from the Open Quantum Materials Database"}, "values": {"stable_charges": null, "transition_levels": null, "formation_energy_with_fermi_level_at_valence_band_top_eV": null, "formation_energy_with_fermi_level_in_mid_gap_eV": null}, "ground_state": {"method": "r²SCAN+rVV10", "program": "our DFT code", "energy_above_hull_meV_per_atom": 23, "magnetic_order": "none"}, "notes_on_the_results": {"notes": ["By its imaginary polar vibration the perfect crystal would distort at 0 K, and these numbers are for the undistorted form.", "Charges from +3 to −3 were calculated, in a supercell of 72 atoms whose images lie 9.5 Å apart. There, at one mean-value k-point, away from Γ, VASP relaxed 34 defect structures with PBEsol, and then, with r²SCAN+rVV10, the best at each charge that the defect held. A relaxation stops, often at its first step in the second functional, once it is predicted to gain under 4 meV more in the first or 8 meV in the second, and that gain is counted. One that runs out of steps may have up to 50 meV left. The size correction (after Kumagai and Oba) uses a static permittivity taken as 5 to over 200 by axis. In our DFT code's perturbation theory with r²SCAN a polar vibration is imaginary, at 76i cm⁻¹, so the crystal has no static permittivity of its own, and that vibration is taken as real and very soft.", "The band edges are HSE06's, by our DFT code, 6.1 eV apart. Aligned by the mean electrostatic potential, HSE06's valence-band top lies 0.57 eV below r²SCAN+rVV10's, and its conduction-band bottom 0.45 eV above r²SCAN+rVV10's, whose gap is 5.11 eV with the supercell's settings. Unless it is said below, a deep level stays put while those edges move, so its depth changes by that edge's shift.", "The defect's levels aren't settled, since at a charge of −1 a run didn't finish or didn't settle, and at a charge of +3, +2 and +1 the whole cell rearranged. Started from the same rearrangement, the perfect supercell gains nothing that matters in PBEsol, so the rearrangement is the defect's own, and reaches too far for this cell.", "The study goes on without counting those runs of the defect, so none of the numbers below is settled. That leaves no calculated state at a charge of +2, though one there may be stable. It may lie far lower, so any formation energy below may be far too high, and any charge beyond those that were calculated is a guess. As the Fermi level rises through the gap, the defect's charge goes from +3 to 0, then −1, then −3. (+3/0) isn't settled: at a charge of +2, a state that holds its electron may be missing. Whatever that state's energy, the charges +3 and +1 cross 0.54 eV above the valence-band top and 5.60 eV below the conduction-band bottom. The charge of 0 may not be stable at all, since the state at a charge of +2 may lie lower. (0/−1) lies 0.95 eV above the valence-band top and 5.19 eV below the conduction-band bottom. (−1/−3) lies 1.20 eV above the valence-band top and 4.94 eV below the conduction-band bottom. It takes more than one electron at once (negative U), and there the charge −2 lies 0.12 eV higher.", "At a charge of −3, its 4 nearest O (at first 1.80 to 2.05 Å away) move by 0.1 to 0.4 Å outwards. At a charge of −1, its 4 nearest O (at first 1.80 to 2.05 Å away) move by up to 0.4 Å outwards and 0.4 Å inwards, and two O have formed a bond of 1.49 Å. At a charge of 0, with one unpaired electron and 55% of the atoms' spin on one As and one O, its 4 nearest O (at first 1.80 to 2.05 Å away) move by up to 0.7 Å outwards and 0.3 Å inwards, and two O have formed a bond of 1.49 Å. At a charge of +3, one O atom nearby moves 1.5 Å, and then has 1 O at 1.23 Å.", "Formation energy, not settled: −0.82 eV with the Fermi level in mid-gap (3.57 eV at the valence-band top and −10.02 eV at the conduction-band bottom), under the conditions of growth that favour the defect most, with a chemical potential, counted from the element at 0 K, of −1.95 eV for As, in equilibrium with solid P₂O₅ from the Materials Project and solid AsPO₅ from the Materials Project. Under the conditions that favour it least, it costs 1.95 eV more. Where the energy is below zero, the defect would form until it had moved the Fermi level.", "At a charge of −1 the defect can capture an electron from the conduction-band bottom, which frees 4.81 eV. Its luminescence isn't settled, since its levels aren't, so these numbers are only for information. The atoms then move, by 4.7 amu^½ Å in mass-weighted distance, and give 4.15 eV to phonons, so the emission peaks at 0.66 eV. Of that relaxation, 0.64 eV is the correction for the cell's size, mostly for the ions' polarisation beyond it. The motion and its forces are only those within the cell. By the forces that set off that motion, the phonons' mean energy is 80 meV, and so the Huang–Rhys factor is 52. That makes the band 1.36 eV wide at half its height in the cold, and 1.42 eV at 300 K. The two states' parabolas cross 0.03 eV up, which is the classical barrier to capture without light. Any error in HSE06's gap passes into these energies. This capture is at the level (−1/−2), 1.33 eV above the valence-band top and 4.81 eV below the conduction-band bottom. That isn't among the levels above, since the state at a charge of −2 misses being stable by 0.12 eV where it comes nearest. In that state, with one unpaired electron and 83% of the atoms' spin on two O, its 4 nearest O (at first 1.80 to 2.05 Å away) move by up to 0.4 Å outwards and 0.3 Å inwards.", "At a charge of +3, +2, +1 and −1 at least one starting structure didn't settle, or rearranged the whole cell, and is left out. At a charge of −1 or above, the vacancy's holes can bond the anions around it in many ways. So further starting structures brought those anions together, or moved one towards the empty site. The most promising new structures, if any, were also relaxed in r²SCAN+rVV10, and count where it finds them clearly lower. A still lower one isn't ruled out.", "These further numbers aren't settled. States at a charge of +3, +2 and +1 aren't counted, since the whole cell rearranged. If they are counted, then by r²SCAN+rVV10's own states, at +3, +2, +1, 0, −1, −2 and −3, (+3/−3) lies 1.34 eV above the valence-band top, the metastable (+3/+2) lies 2.53 eV above the valence-band top, the uncounted state at a charge of +2 misses being stable by 1.19 eV and the uncounted state at a charge of +1 misses being stable by 0.18 eV.", "The remaining notes are on the crystal's structure and ground state.", "The crystal lies 23 meV per atom above another structure of this formula, a measured one (COD 9009805) in space group Pnma."], "on_the_method": {"known_error": "This sort of defect wasn't checked systematically, but donors' levels deeper than 0.1 eV were 0.4 eV from measured ones on average, and anion vacancies' 0.6 eV; formation energies were 0.5 eV off for Schottky and Frenkel pairs, nearly all in halides, and a like calculation of neutral oxygen vacancies was 0.8 eV off."}}, "run_times": {"this_property": ["Our DFT code, r²SCAN single point, 2 runs (12 atoms): 8 s (60 k-points) and 16 s (240 k-points) on 4 vCPUs (AMD EPYC).", "Our DFT code, r²SCAN single point with band energies (12 atoms, 60 k-points, bands at 132 k-points): 7 s on 16 vCPUs (AMD EPYC).", "Our DFT code, r²SCAN single point with band energies, 2 runs (12 atoms, 60 k-points): 9 s (bands at 18 k-points) and 11 s (bands at 19 k-points) on 4 vCPUs (AMD EPYC).", "Our DFT code, HSE06 single point with band energies (12 atoms, 45 k-points, bands at 10 k-points): 94 s on 16 vCPUs (Intel Xeon).", "Our DFT code, r²SCAN single point with band energies (12 atoms, 126 k-points, bands at 4 k-points): 7 s on 4 vCPUs (AMD EPYC).", "Our DFT code, r²SCAN DFPT Γ-point phonons, permittivity and Born charges with their ground state (12 atoms, 60 k-points, further k-points of its own for the field's response): 19 s on 16 vCPUs (AMD EPYC).", "pydefect, finite-size charge corrections, 41 runs: 4 to 6 s each on 4 vCPUs, summing to 3.5 min.", "Its runs, timed or not, include those on the perfect crystal, and any on an element, but not those behind its hull of competing phases."]}}